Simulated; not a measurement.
{"formula": "Nd2GeO5", "space_group": "P2_1/c", "property": "relaxed structure and formation energy", "method": {"name": "r²SCAN", "program": "our DFT code", "known_error": "On compounds of trivalent lanthanides with 4f in the core in our tests, it missed measured volumes by 1.5% and five formation enthalpies by 0.1 eV per atom on average. Its competing phases and elements may have used any of our builds. Put on one zero, their energies agreed within 0.13 meV per atom in nine of ten, but about one magnetic run in fifty ended in another state."}, "notes": ["A learned potential took the relaxation's first steps, and DFT finished it. No distortion of lower symmetry was looked for, except any that an order of spins or orbitals brings, so the crystal may be unstable against one.", "The hull is built from a list of measured and predicted phases of these elements, in the same method. Most of those were relaxed by a learned potential and then loosely by DFT, which in a few left the potential's cell as it was.", "A label such as Nd1 counts that element's sites, in the structure's order.", "The formation energy is relative to double hcp Nd, diamond Ge and O₂ molecules.", "Nd is calculated as trivalent, with its 4f electrons held in the core, so their moment and levels are left out. Its PAW file is pslibrary's, regenerated with an added f projector that was set by agreement with VASP.", "Holding 4f in the core leaves false steps in formation energy from one lanthanide to the next. In our tests against measurement, and relative to La₂O₃, the sesquioxides in plain r²SCAN are bound too weakly by 0.4 eV for each Pr, 0.25 for Nd and 0.1 for Sm, and too strongly by up to 0.1 for Tb to Er and 0.2 for Tm. Gd's and Lu's, with 4f in the valence, are 0.15 and 0.2 too weak on that scale. The steps are smaller in alloys. The energy above the hull mostly cancels these steps. A frozen 4f shell overstates the lanthanides' contraction. In our r²SCAN tests against measured cells, insulators' volumes were typically 2% too large with Pr or Nd and 1 to 2% too small with Dy to Tm, against 0.5% too large with Y, La or Lu.", "The gap in r²SCAN is usually too narrow, but the 4f levels that are left out, above all Pr's and Tb's, can really lie inside a wide gap, and make the real one narrower still."], "structure": {"cell": {"a": 9.501, "b": 7.269, "c": 7.015, "beta": 106.45}, "sites": [["Nd", "4e", 0.0256, 0.1268, 0.2328], ["Nd", "4e", 0.3759, 0.1378, 0.0656], ["Ge", "4e", 0.3001, 0.5894, 0.0313], ["O", "4e", 0.1103, 0.6329, 0.9919], ["O", "4e", 0.1139, 0.1177, 0.9429], ["O", "4e", 0.2892, 0.081, 0.344], ["O", "4e", 0.3848, 0.0508, 0.7341], ["O", "4e", 0.3943, 0.7128, 0.5154]], "relaxed_in": "r²SCAN", "before_relaxation": {"source": "a calculated one from the Materials Project", "space_group": "P2_1/c", "cell": {"a": 9.493, "b": 7.265, "c": 7.009, "beta": 106.3}, "sites": [["Nd", "4e", 0.0252, 0.127, 0.2329], ["Nd", "4e", 0.3749, 0.1368, 0.0638], ["Ge", "4e", 0.3004, 0.5893, 0.0308], ["O", "4e", 0.1102, 0.633, 0.9926], ["O", "4e", 0.1136, 0.1173, 0.9423], ["O", "4e", 0.2884, 0.0818, 0.3428], ["O", "4e", 0.3867, 0.0517, 0.7329], ["O", "4e", 0.3927, 0.7116, 0.5107]]}}, "values": {"formation_energy_eV_per_atom": -3.073, "energy_above_hull_meV_per_atom": 0, "band_gap_eV": 4.64, "gap_is_direct": true, "least_direct_gap_eV": 4.64, "density_g_per_cm3": 6.31, "volume_Å3_per_atom": 14.52, "magnetic_order_without_4f_moments": "none", "dimensions_of_bonding": 3, "is_polar": false, "nearest_neighbours_Å": {"Ge–O": 1.71, "Nd–O": 2.35}, "neighbours": {"Nd1": "7 O at 2.35 to 2.61 Å", "Nd2": "8 O at 2.36 to 2.69 Å [1 more O at 3.31 Å]", "Ge": "4 O at 1.71 to 1.79 Å [GeO₄ tetrahedron, angles 96 to 117°]", "O1, O3 and O4": "1 Ge at 1.75 to 1.79 Å and 3 Nd at 2.36 to 2.69 Å", "O2": "4 Nd at 2.35 to 2.41 Å", "O5": "1 Ge at 1.71 Å and 2 Nd at 2.47 and 2.58 Å"}, "shortest_distances_of_other_pairs_Å": {"Nd–Ge": 3.25, "Nd–Nd": 3.41}, "lowest_mixture_of_other_formulas": [{"formula": "Nd4GeO8", "space_group": "Pnma", "share_of_atoms": 0.542, "formation_energy_eV_per_atom": -3.301, "structure_is_from": "the Materials Project"}, {"formula": "Nd2Ge2O7", "space_group": "P1", "share_of_atoms": 0.458, "formation_energy_eV_per_atom": -2.77, "structure_is_by_analogy": true}], "energy_above_that_mixture_meV_per_atom": -16}, "measured": ["Measured on Nd2GeO5 (phase not stated): density 6.55 g/cm³."], "notes_on_the_results": {"notes": ["Through its 7 O, Nd1 shares edges with 8 Nd and 1 Ge, and corners with 1 Nd and 2 Ge. Through its 8 O, Nd2 shares a face with 1 Nd, edges with 4 Nd and 1 Ge, and corners with 3 Nd and 5 Ge. Through its 4 O, Ge shares edges with 2 Nd, and corners with 7 Nd.", "Learned potentials relaxed some other structures of this formula and put them higher, and DFT didn't calculate them, so one may still be lower. The nearest are in space groups C2/c and Pnma, and are estimated to lie about 15 and 25 meV per atom higher.", "The relaxed crystal is itself among the listed phases, one from the Materials Project, and the Materials Project or the COD lists a sample in its space group.", "No moments survive from a start with parallel spins.", "The band gap is direct, at Γ."]}, "run_times": {"relaxation_and_ground_state": ["The learned potential PET-OMat, first guess at the structure, which DFT may not use (32 atoms): 17 s on 4 vCPUs (AMD EPYC).", "Our DFT code, r²SCAN single point, 2 runs (32 atoms): 17 s (24 k-points, spin-polarised) and 21 s (90 k-points) on 16 vCPUs (AMD EPYC).", "Our DFT code, r²SCAN relaxation (32 atoms, 24 k-points, 7 steps): 21 s on 16 vCPUs (AMD EPYC).", "Our DFT code, r²SCAN single point with band energies, 2 runs (32 atoms, 24 k-points): 12 s (bands at 15 k-points) and 22 s (bands at 73 k-points) on 16 vCPUs (AMD EPYC).", "Together these used 26 vCPU-minutes."]}}